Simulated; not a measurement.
{"formula": "GaSb", "space_group": "F-43m", "property": "the elastic constants, and the bulk, shear and Young's moduli, in a hybrid", "method": {"name": "small strains in a hybrid, starting from the crystal as relaxed in r²SCAN0", "program": "dft", "run_in": "r²SCAN0", "as_run": ["The DFT code strained the relaxed crystal in r²SCAN0. Its stresses are corrected for a coarse k-mesh by runs of r²SCAN."], "in_general": "The crystal is strained slightly along each independent direction, in the hybrid that relaxed it and its own magnetic order. Each cell's atoms are relaxed on a coarse k-mesh, and r²SCAN's change of stress on a fine one corrects for that, except in a magnetic or correlated insulator, or where a strain nearly closes r²SCAN's gap. The moduli are Hill's means at 0 K. The DFT code relaxes the crystal and each strained cell's atoms, and gives the stresses. Our own scripts combine them and fit the constants."}, "notes": ["The DFT code strained the relaxed crystal in r²SCAN0. Its stresses are corrected for a coarse k-mesh by runs of r²SCAN."], "values": {"bulk_modulus_in_GPa": 59, "shear_modulus_in_GPa": 39, "Young's_modulus_in_GPa": 96}, "structure": {"cell": {"a": 6.096}, "sites": [["Ga", "4a", 0, 0, 0], ["Sb", "4c", 0.25, 0.25, 0.25]], "relaxed_in": "r²SCAN0", "starting_structure": "a calculated one from the Materials Project"}, "notes_on_the_results": {"notes": ["Elastic constants in GPa (atoms relaxed under strains of about 1%): C₁₁ = 95.7, C₁₂ = 40.8, C₄₄ = 49.7.", "A polycrystal, by Hill's mean: bulk modulus 59.1 GPa, shear modulus 39.2 GPa, Young's modulus 96.3 GPa, Poisson's ratio 0.23.", "Held at the hybrid's lattice and not its own, and with its atoms relaxed, r²SCAN gives a bulk modulus of 58.0 GPa and a shear modulus of 35.4 GPa."]}, "run_times": {"this_calculation": ["r²SCAN relaxation in a fixed cell for the elastic constants, 3 runs (2 atoms, 1,024 k-points): from 7 s (1 step) to 44 s (3 steps) on 4 vCPUs (AMD EPYC), summing to 94 s.", "r²SCAN0 relaxation in a fixed cell for the elastic constants, 2 runs (2 atoms, 5×5×5 k-mesh, 3 steps): 30 to 39 s each on 16 vCPUs.", "r²SCAN single point for the elastic constants, 4 runs (2 atoms): from 1 s (5×5×5 k-mesh) to 12 s (1,024 k-points) on 4 vCPUs (AMD EPYC), summing to 18 s.", "Together these used 26 vCPU-minutes."]}}